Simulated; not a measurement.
{"formula": "Ba2Fe2Ti4O13", "space_group": "C2/m", "property": "relaxed structure and formation energy", "method": {"name": "r²SCAN+U (U = 2.5 eV on Fe and 1.4 eV on Ti)", "program": "dft", "known_error": "On oxides and halides with a U in our tests, it missed measured formation enthalpies by 0.03 eV per atom and volumes by 1% on average. Its competing phases and elements may have used any of our builds. Put on one zero, their energies agreed within 0.13 meV per atom in nine of ten, but about one magnetic run in fifty ended in another state."}, "notes": ["A learned potential took the relaxation's first steps, and DFT finished it. No distortion of lower symmetry was looked for, except any that an order of spins or orbitals brings, so the crystal may be unstable against one.", "The hull is built from a list of measured and predicted phases of these elements, in the same method. Most of those were relaxed by a learned potential and then loosely by DFT, which in a few left the potential's cell as it was.", "The energies of the metals with a U, and of O₂, F₂ and Cl₂, each have a shift that is fitted to measured formation enthalpies.", "A label such as Ti1 counts that element's sites, in the structure's order.", "The formation energy is relative to bcc Ba, Fe's fitted energy, Ti's fitted energy and O₂'s fitted energy.", "Our list of phases has no other structure of this formula, so none was compared.", "Its gap is called direct or indirect in the zone of the magnetic cell, which is twice as large as the crystal's primitive cell and folds its bands.", "In our tests on oxides, the gap in r²SCAN with a U missed measured ones by 0.5 eV on average, and was about as often too wide as too narrow.", "r²SCAN+U can choose the wrong magnetic order, or give one to a crystal that really has none."], "values": {"formation_energy_eV_per_atom": -2.979, "energy_above_hull_meV_per_atom": 7, "band_gap_eV": 2.84, "gap_is_direct": false, "least_direct_gap_eV": 2.85, "density_g_per_cm3": 4.85, "volume_Å3_per_atom": 12.8, "magnetic_order": "antiferromagnetic", "kind_of_order_is_decided_in_this_method": true, "net_moment_μB_per_formula_unit": 0.0, "dimensions_of_bonding": 3, "is_polar": false, "nearest_neighbours_Å": {"Ti–O": 1.8, "Fe–O": 1.92, "Ba–O": 2.69}, "neighbours": {"Ba": "11 O at 2.69 to 3.29 Å", "Fe": "6 O at 1.92 to 2.14 Å [FeO₆ octahedron, uneven bonds, angles 80 to 104°]", "Ti1": "6 O at 1.82 to 2.17 Å [TiO₆ octahedron, uneven bonds, angles 78 to 102°]", "Ti2": "6 O at 1.80 to 2.21 Å [TiO₆ octahedron, uneven bonds, angles 79 to 106°]", "O1": "2 Ti at 1.91 Å (180° apart) and 4 Ba at 3.06 Å", "O2": "2 Ti at 1.80 and 2.17 Å (105° apart) and 2 Ba at 2.69 Å", "O3 and O4": "1 Ti at 1.81 to 1.82 Å, 1 Fe at 1.92 to 2.04 Å (Ti–O–Fe 105 to 164°) and 2 Ba at 2.78 to 2.81 Å", "O5": "2 Fe at 1.98 Å, 2 Ti at 2.05 and 2.21 Å and 1 Ba at 3.29 Å", "O6": "3 Ti (2 at 2.01 and 1 at 2.17 Å) and 1 Fe at 2.14 Å", "O7": "2 Ti at 1.96 Å, 1 Fe at 2.09 Å and 2 Ba at 3.13 and 3.21 Å"}, "shortest_distances_of_other_pairs_Å": {"Fe–Ti": 3.02, "Ti–Ti": 3.16, "Ba–Fe": 3.5, "Ba–Ti": 3.56, "Ba–Ba": 3.89, "Fe–Fe": 3.89}, "lowest_mixture_of_other_formulas": [{"formula": "Ba4Ti13O30", "space_group": "Cmce", "share_of_atoms": 0.497, "formation_energy_eV_per_atom": -3.374, "structure_is_from": "the Materials Project"}, {"formula": "BaTiO3", "space_group": "R3m", "share_of_atoms": 0.265, "formation_energy_eV_per_atom": -3.412, "structure_is_from": "the Materials Project"}, {"formula": "Fe2O3", "space_group": "R-3c", "share_of_atoms": 0.238, "formation_energy_eV_per_atom": -1.703, "structure_is_from": "the Materials Project"}], "energy_above_that_mixture_meV_per_atom": 7}, "structure": {"cell": {"a": 15.257, "b": 3.893, "c": 9.161, "beta": 98.69}, "sites": [["Ba", "4i", 0.4499, 0, 0.2314], ["Fe", "4i", 0.2408, 0, 0.7673], ["Ti", "4i", 0.1212, 0, 0.0898], ["Ti", "4i", 0.168, 0, 0.4378], ["O", "2a", 0, 0, 0], ["O", "4i", 0.0708, 0, 0.299], ["O", "4i", 0.1286, 0, 0.6148], ["O", "4i", 0.1642, 0, 0.9151], ["O", "4i", 0.2354, 0, 0.2404], ["O", "4i", 0.2992, 0, 0.569], ["O", "4i", 0.3683, 0, 0.8874]], "relaxed_in": "r²SCAN+U (U = 2.5 eV on Fe and 1.4 eV on Ti)", "before_relaxation": {"source": "a calculated one from the Alexandria database", "space_group": "C2/m", "cell": {"a": 15.407, "b": 3.93, "c": 9.251, "beta": 98.65}, "sites": [["Ba", "4i", 0.4507, 0, 0.2321], ["Fe", "4i", 0.2421, 0, 0.7647], ["Ti", "4i", 0.1217, 0, 0.087], ["Ti", "4i", 0.1672, 0, 0.4371], ["O", "2a", 0, 0, 0], ["O", "4i", 0.0698, 0, 0.3024], ["O", "4i", 0.1293, 0, 0.6153], ["O", "4i", 0.1647, 0, 0.9147], ["O", "4i", 0.2341, 0, 0.2394], ["O", "4i", 0.2998, 0, 0.57], ["O", "4i", 0.3691, 0, 0.888]]}}, "notes_on_the_results": {"notes": ["Through its 11 O, Ba shares faces with 3 Ba, 2 Fe and 4 Ti, and corners with 2 Ba, 2 Fe and 6 Ti. Through its 6 O, Fe shares faces with 2 Ba, edges with 5 Ti, and corners with 2 Ba, 2 Fe (Fe–O–Fe 158°) and 1 Ti. Through its 6 O, Ti1 shares faces with 4 Ba, edges with 2 Fe and 1 Ti, and corners with 1 Ba, 1 Fe and 3 Ti (Ti–O–Ti 166 to 180°). Through its 6 O, Ti2 shares edges with 3 Fe and 3 Ti, and corners with 5 Ba and 2 Ti (Ti–O–Ti 150°).", "Occupations of the d shells' natural orbitals, out of 1 for each spin, with U = 2.5 eV on Fe and 1.4 eV on Ti: Fe, majority 1.00 × 3, 0.99 × 2 and minority 0.26, 0.25, 0.12, 0.10, 0.09; Ti1, majority 0.30, 0.28, 0.19 × 2, 0.16 and minority 0.28 × 2, 0.19 × 2, 0.16; Ti2, 0.30, 0.27, 0.19, 0.18, 0.17 in both spins."]}, "run_times": {"relaxation_and_ground_state": ["The learned potential PET-OMat, first guess at the structure, which DFT may not use (21 atoms): 13 s on 4 vCPUs (AMD EPYC).", "r²SCAN+U single point, 5 runs (21 atoms, 36 k-points): from 13 s (light settings) to 22 s (spin-polarised, light settings) on 4 vCPUs (AMD EPYC), summing to 95 s.", "r²SCAN+U single point, 10 runs (spin-polarised): from 11 s (21 atoms, 48 k-points, light settings) to 41 s (42 atoms, 72 k-points) on 16 vCPUs (AMD EPYC), summing to 2.9 min.", "r²SCAN+U relaxation, 2 runs (spin-polarised): 21 s (21 atoms, 36 k-points, 8 steps) and 29 s (42 atoms, 18 k-points, 7 steps) on 16 vCPUs (AMD EPYC).", "r²SCAN+U single point with band energies, 2 runs (42 atoms, 72 k-points, spin-polarised): 80 s (bands at 61 k-points) and 1.8 min (bands at 108 k-points) on 16 vCPUs (AMD EPYC).", "Together these used 2.0 vCPU-hours."]}}